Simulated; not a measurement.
{"property": "core-level binding energies and their shifts (XPS)", "surface": "bare W(110)", "species": "MoO2Cl2 (dichlorodioxomolybdenum), adsorbed whole. Its Mo is bonded to 2 W of the surface; 1 of its O is bonded to 2 W of the surface; 1 of its O is bonded to 3 W of the surface; 1 of its Cl is bonded to 2 W of the surface.", "structure_from": "r²SCAN+rVV10 in our DFT code relaxed it, after a search with a learned potential. It's the lowest structure found in which the adsorbate stays whole, but the search also met a lower product of a reaction. In that functional it lies at -5.19 eV from the clean slab and the free adsorbate.", "series": ["Core levels after adsorption of compounds of Mo on bare W(110), changing the ligands", "Core levels after adsorption of MoO2Cl2 on the close-packed faces of bare metals, changing the metal", "Core levels after adsorption of MoO2Cl2 on the metals, nitrides and oxides that meet in selective deposition, changing the surface"], "slab": "The slab was cut from the bulk crystal, with 4 atomic layers. The lowest 2 are held at the bulk's places. Here its cell has 64 W, Mo, 2 O and 2 Cl in all, on 1.13 nm², which makes 0.88 of the added species per nm².", "definition": "A binding energy is the energy that takes one electron out of that atom's core shell, with the other electrons relaxed and the nuclei held, as in the main line of an X-ray photoelectron spectrum (XPS). It counts from the Fermi level. For a shift from a gas, the clean face's work function is added. A shift is this line less the other, so that a positive one is a higher binding energy. Its initial-state part is the change in the depth of the shell's Kohn–Sham level without a hole, and its final-state part is the rest, which is negative where the hole is better screened. Satellites, multiplets and vibrations are left out.", "method": "Plane-wave PAW DFT in VASP 6.6.1, in r²SCAN, RPBE and PBEsol, all on that one structure, with a cutoff of 450 eV, real-space projectors, Gaussian smearing of 0.15 eV, a Γ-centred 3×3 mesh, and the Coulomb kernel cut off across the vacuum. The PAW files are W_sv_GW, Mo_sv, O and Cl_GW. Each energy is the difference of two self-consistent total energies, with and without the hole (ΔSCF). The hole is spherical and has no spin, and the rest of the core is frozen. The runs have no spin. The electron goes to the Fermi level. Our own classical correction, for a charge and its mirror image with the calculated dipole, takes out the repulsion of the hole's periodic images. Charges are Bader's, from critic2, and count the hole's own. They're only a rough guide to a shift, since a hole makes its atom's basin swell, and the border between two atoms of one element moves easily. So a species' gain of Bader electrons overstates what the hole draws from the slab, most of all where its atom is bonded to the surface. A bond here is a distance within about 0.4 Å of the sum of two covalent radii.", "scale": "The calculation gives only differences, so each functional is made to match one measured line of each element, which no shift depends on: Mo 3d5/2 at 227.9 eV from the Fermi level in molybdenum (as given by the X-Ray Data Booklet); Cl 2p3/2 at 207.39 eV in HCl gas (as given by Beach, 1985); O 1s at 539.9 eV in H2O gas (as given by Ozaki et al., 2016); W 4f7/2 at 31.4 eV from the Fermi level in tungsten (as given by the X-Ray Data Booklet).", "known_errors": "Our lab check was on faces of metals, clean and with atoms or small molecules. r²SCAN missed 19 measured shifts of the substrate's own top atoms by 0.07 eV on average, or 20% of their mean size (RPBE by 0.06 eV and PBEsol by 0.06 eV), and by 0.1 at most, and had the right sign in 15 of the 15 of 0.2 eV or more. It missed 34 binding energies by 0.20 eV on average, or 0.05% (RPBE by 0.26 eV and PBEsol by 0.27 eV), and by 0.7 at most. In a change of those from one species or surface to another it missed by 0.29 eV, or 23% of the changes' mean size. That met our own marks. It had no case like this one, with such a species on this sort of substrate, so these values' errors may be larger. A transition metal's own line in a compound is less sure: r²SCAN missed 6 measured shifts of Ti, Cr, Fe and Co between gases by 0.45 eV on average, or 18% (HSE06 by 0.30 eV). The scale of Mo is set in a metallic crystal, and carries over to other materials less well. On such scales r²SCAN's binding energies of gases were off from measurements by -0.1 to +0.1 eV for Sn, -1.2 to -0.3 eV for Ti, -1.1 to -0.3 eV for Cr, +0.3 to +0.4 eV for Fe and +0.2 to +0.9 eV for Co (at most 0.3%), and no other element was tested. A distance between such a line and another element's has that error too, and shifts between like compounds should be surer. On the molecules by which we chose the PAW files, r²SCAN's shifts differed on average from those of all-electron PySCF, whose whole core relaxes, by 0.17 eV for Mo (3%; 4 molecules; 0.04 eV in the final-state part alone), 0.09 eV for Cl (3%; 7 molecules; 0.03 eV in the final-state part alone), 0.03 eV for O (2%; 8 molecules; 0.05 eV in the final-state part alone) and 0.07 eV for W (1%; 4 molecules; 0.03 eV in the final-state part alone). In tests on Al, Cu or Ru, a line moved by 0.02 eV on average and 0.07 at most with the holes twice as far apart, at the same coverage (6 holes, in PBEsol); by 0.01 eV on average and 0.02 at most with a finer k-mesh (6 holes, in PBEsol); by 0.04 eV on average and 0.14 at most with a cutoff of 600 eV and exact projectors (6 holes, in r²SCAN). At the top of a tall species the holes' distance moved one by 0.11 eV. No thicker slab of a metal was tested. No shift of a surface species from a free molecule was checked against measurements, and such a one also has the error of the face's vacuum level. The lines are for this coverage, and include the field of the species in the other cells. In three PBEsol tests outside metals, a quarter of the coverage moved a line by 0.14 to 0.37 eV, or 14 to 27% of the species' change to the vacuum level. A line also depends on its structure: bonds 0.02 Å shorter moved one molecule's Hf 4f by 0.22 eV.", "doubts_on_the_structure": ["It counts as whole, but has 2 Mo–O bonds stretched by over 18%, and so has gone part of the way to a reaction."], "not_calculated": "The lines of 1 further sort of atom in or beside the species.", "substrate": {"about": "Its own lines are of a hole in a supercell of 64 atoms of the bulk crystal, at the slab's calculated lattice. The scales' crystals have lattices of their own, so even a pure metal's line can differ a little from the one that sets its scale.", "binding_energy_eV": {"W 4f7/2": {"r²SCAN": 31.39, "RPBE": 31.39, "PBEsol": 31.39}}, "clean_face's_work_function_eV": {"r²SCAN": 4.92, "RPBE": 4.68, "PBEsol": 4.92}, "work_function_with_the_species_in_r²SCAN_eV": 5.13}, "lines": [{"line": "Mo 3d5/2", "atom": "Mo1", "which_is": "Mo in MoO2Cl2, bonded to 2 O and 2 Cl, and to 2 W of the surface", "atoms_like_it_with_itself": 1, "bond_lengths_ang": {"O": [2.02, 2.11], "Cl": [2.3, 2.63], "surface W": [2.36, 2.7]}, "height_over_the_clean_face's_outermost_heavy_atom_ang": 2.0, "binding_energy_eV": {"r²SCAN": 228.17, "RPBE": 228.11, "PBEsol": 228.13}, "shifts": [{"from": "free MoO2Cl2's Mo bonded to 2 O and 2 Cl", "eV": {"r²SCAN": -6.52, "RPBE": -6.36, "PBEsol": -6.1}, "initial-state_part_in_r²SCAN_eV": -2.36, "final-state_part_in_r²SCAN_eV": -4.16}], "in_r²SCAN": {"bader_charge_without_and_with_the_hole_e": [1.2, 0.81], "species'_gain_of_bader_electrons_with_the_hole": 1.25, "correction_for_the_hole's_images_already_included_eV": 0.0}}, {"line": "Cl 2p3/2", "atom": "Cl2", "which_is": "Cl in MoO2Cl2, bonded to Mo, and to 2 W of the surface", "atoms_like_it_with_itself": 1, "bond_lengths_ang": {"Mo": [2.63], "surface W": [2.54, 2.73]}, "height_over_the_clean_face's_outermost_heavy_atom_ang": 2.3, "binding_energy_eV": {"r²SCAN": 199.05, "RPBE": 199.09, "PBEsol": 199.13}, "shifts": [{"from": "free MoO2Cl2's Cl bonded to Mo", "eV": {"r²SCAN": -2.58, "RPBE": -2.65, "PBEsol": -2.52}, "initial-state_part_in_r²SCAN_eV": 0.19, "final-state_part_in_r²SCAN_eV": -2.77}], "in_r²SCAN": {"bader_charge_without_and_with_the_hole_e": [-0.62, -0.08], "species'_gain_of_bader_electrons_with_the_hole": 0.62, "correction_for_the_hole's_images_already_included_eV": 0.0}}, {"line": "O 1s", "atom": "O3", "which_is": "O in MoO2Cl2, bonded to Mo, and to 3 W of the surface", "atoms_like_it_with_itself": 1, "bond_lengths_ang": {"Mo": [2.11], "surface W": [2.08, 2.16, 2.2]}, "height_over_the_clean_face's_outermost_heavy_atom_ang": 1.4, "binding_energy_eV": {"r²SCAN": 531.07, "RPBE": 531.14, "PBEsol": 531.36}, "shifts": [{"from": "free MoO2Cl2's O bonded to Mo", "eV": {"r²SCAN": -2.4, "RPBE": -2.43, "PBEsol": -2.19}, "initial-state_part_in_r²SCAN_eV": 0.39, "final-state_part_in_r²SCAN_eV": -2.79}], "in_r²SCAN": {"bader_charge_without_and_with_the_hole_e": [-1.2, -0.81], "species'_gain_of_bader_electrons_with_the_hole": 0.73, "correction_for_the_hole's_images_already_included_eV": 0.0}}, {"line": "O 1s", "atom": "O4", "which_is": "O in MoO2Cl2, bonded to Mo, and to 2 W of the surface", "atoms_like_it_with_itself": 1, "bond_lengths_ang": {"Mo": [2.02], "surface W": [2.06, 2.12]}, "height_over_the_clean_face's_outermost_heavy_atom_ang": 1.7, "binding_energy_eV": {"r²SCAN": 530.22, "RPBE": 530.3, "PBEsol": 530.51}, "shifts": [{"from": "free MoO2Cl2's O bonded to Mo", "eV": {"r²SCAN": -3.26, "RPBE": -3.26, "PBEsol": -3.04}, "initial-state_part_in_r²SCAN_eV": -0.34, "final-state_part_in_r²SCAN_eV": -2.92}], "in_r²SCAN": {"bader_charge_without_and_with_the_hole_e": [-1.11, -0.76], "species'_gain_of_bader_electrons_with_the_hole": 0.77, "correction_for_the_hole's_images_already_included_eV": 0.0}}, {"line": "Cl 2p3/2", "atom": "Cl5", "which_is": "Cl in MoO2Cl2, bonded to Mo", "atoms_like_it_with_itself": 1, "bond_lengths_ang": {"Mo": [2.3]}, "height_over_the_clean_face's_outermost_heavy_atom_ang": 3.5, "binding_energy_eV": {"r²SCAN": 197.81, "RPBE": 197.88, "PBEsol": 197.9}, "shifts": [{"from": "free MoO2Cl2's Cl bonded to Mo", "eV": {"r²SCAN": -3.82, "RPBE": -3.86, "PBEsol": -3.76}, "initial-state_part_in_r²SCAN_eV": -1.33, "final-state_part_in_r²SCAN_eV": -2.49}], "in_r²SCAN": {"bader_charge_without_and_with_the_hole_e": [-0.56, 0.01], "species'_gain_of_bader_electrons_with_the_hole": 0.72, "correction_for_the_hole's_images_already_included_eV": -0.05}}, {"line": "W 4f7/2", "atom": "W6", "which_is": "surface W bonded to 10 W, and to 2 O and Mo of the species", "atoms_like_it_with_itself": 1, "bond_lengths_ang": {"W": "2.68 to 3.27", "species O": [2.12, 2.16], "species Mo": [2.7]}, "height_over_the_clean_face's_outermost_heavy_atom_ang": 0.1, "binding_energy_eV": {"r²SCAN": 31.62, "RPBE": 31.61, "PBEsol": 31.62}, "shifts": [{"from": "the substrate's own line", "eV": {"r²SCAN": 0.23, "RPBE": 0.22, "PBEsol": 0.22}, "initial-state_part_in_r²SCAN_eV": 0.38, "final-state_part_in_r²SCAN_eV": -0.15}], "in_r²SCAN": {"bader_charge_without_and_with_the_hole_e": [0.55, 0.0], "correction_for_the_hole's_images_already_included_eV": 0.0}}, {"line": "W 4f7/2", "atom": "W7", "which_is": "surface W bonded to 10 W, and to O and Cl of the species", "atoms_like_it_with_itself": 1, "bond_lengths_ang": {"W": "2.74 to 3.27", "species O": [2.2], "species Cl": [2.54]}, "height_over_the_clean_face's_outermost_heavy_atom_ang": 0.1, "binding_energy_eV": {"r²SCAN": 31.69, "RPBE": 31.67, "PBEsol": 31.67}, "shifts": [{"from": "the substrate's own line", "eV": {"r²SCAN": 0.3, "RPBE": 0.28, "PBEsol": 0.28}, "initial-state_part_in_r²SCAN_eV": 0.47, "final-state_part_in_r²SCAN_eV": -0.17}], "in_r²SCAN": {"bader_charge_without_and_with_the_hole_e": [0.43, -0.12], "correction_for_the_hole's_images_already_included_eV": 0.0}}, {"line": "W 4f7/2", "atom": "W8", "which_is": "surface W bonded to 10 W, and to Mo of the species", "atoms_like_it_with_itself": 1, "bond_lengths_ang": {"W": "2.64 to 3.19", "species Mo": [2.36]}, "height_over_the_clean_face's_outermost_heavy_atom_ang": -0.1, "binding_energy_eV": {"r²SCAN": 30.75, "RPBE": 30.79, "PBEsol": 30.79}, "shifts": [{"from": "the substrate's own line", "eV": {"r²SCAN": -0.64, "RPBE": -0.61, "PBEsol": -0.6}, "initial-state_part_in_r²SCAN_eV": -0.62, "final-state_part_in_r²SCAN_eV": -0.02}], "in_r²SCAN": {"bader_charge_without_and_with_the_hole_e": [0.03, -0.57], "correction_for_the_hole's_images_already_included_eV": 0.0}}, {"line": "W 4f7/2", "atom": "W9", "which_is": "surface W bonded to 10 W, and to Cl of the species", "atoms_like_it_with_itself": 1, "bond_lengths_ang": {"W": "2.70 to 3.19", "species Cl": [2.73]}, "height_over_the_clean_face's_outermost_heavy_atom_ang": 0.0, "binding_energy_eV": {"r²SCAN": 31.28, "RPBE": 31.28, "PBEsol": 31.29}, "shifts": [{"from": "the substrate's own line", "eV": {"r²SCAN": -0.11, "RPBE": -0.11, "PBEsol": -0.1}, "initial-state_part_in_r²SCAN_eV": 0.06, "final-state_part_in_r²SCAN_eV": -0.17}], "in_r²SCAN": {"bader_charge_without_and_with_the_hole_e": [0.11, -0.46], "correction_for_the_hole's_images_already_included_eV": 0.0}}], "agreement_of_the_functionals": {"shifts_whose_sign_they_agree_on": 9, "shifts_whose_sign_they_disagree_on": 0, "their_mean_span": "0.13 eV, or 6% of the shifts' mean size"}, "clean_face's_top_atoms'_binding_energies_in_r²SCAN_eV": ["W bonded to 10 W, 0.0 Å deep: 31.16", "W bonded to 14 W, 2.2 Å deep: 31.40"], "structure": {"about": "In Å, with z along the outward normal. The atoms with lines are numbered, and the rest of the species and the slab's nearest atoms follow.", "cell_ang": [[10.951, 0.0, 0.0], [-3.65, 10.325, 0.0], [0.0, 0.0, 21.0]], "atoms": ["Mo1 0.00 0.00 0.00", "Cl2 1.33 2.25 0.33", "O3 -1.45 1.41 -0.61", "O4 -1.32 -1.49 -0.32", "Cl5 1.27 -1.22 1.49", "W6 -1.87 -0.25 -1.94", "W7 0.06 2.39 -1.87", "W8 1.08 -0.23 -2.09", "W9 2.80 2.35 -1.96", "W -0.85 -2.76 -1.87", "W -2.72 2.39 -1.93", "W 1.90 1.12 -4.20", "W 0.02 -1.53 -4.17", "W 3.74 -0.23 -1.99", "W -4.55 -0.23 -2.00", "W -2.69 -1.53 -4.17", "W 3.72 3.66 -4.15", "W 1.90 -2.80 -1.97", "W -0.86 4.97 -1.99", "W 5.55 2.37 -1.99", "W -0.85 1.07 -4.14", "W 0.97 3.66 -4.15", "W 1.87 4.95 -2.02", "W 2.79 -1.51 -4.18", "W -3.59 1.08 -4.14", "W -3.64 -2.80 -2.03", "W 4.62 1.09 -4.16", "W -1.76 3.64 -4.13", "W 4.63 4.96 -2.00"]}, "run_times": ["the ground state of a slab in VASP, in PBEsol and then RPBE and then r²SCAN (69 atoms): 3,559 s on 16 vCPUs (AMD EPYC).", "a core hole of a slab in VASP, in PBEsol and then RPBE and then r²SCAN, 9 runs (69 atoms): 4,138 to 9,319 s each on 16 vCPUs (AMD EPYC, Intel Xeon)."]}